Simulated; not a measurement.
{"formula": "Li3PaO4", "space_group": "I4/mmm", "property": "relaxed structure and formation energy", "method": {"name": "r²SCAN", "program": "dft", "known_error": "On compounds of Pa to Cm in our tests, with or without rVV10, it missed over 50 measured formation enthalpies by 0.07 to 0.08 eV per atom and 147 volumes by 2.2% on average. Its competing phases and elements may have used any of our builds. Put on one zero, their energies agreed within 0.13 meV per atom in nine of ten, but about one magnetic run in fifty ended in another state."}, "notes": ["A learned potential took the relaxation's first steps, and DFT finished it. No distortion of lower symmetry was looked for, except any that an order of spins or orbitals brings, so the crystal may be unstable against one.", "The values with spin–orbit coupling rest on a further run, with no atom moved. All the others leave it out. With Pa to Cm we haven't tested the coupling's effect on the formation energy against measurement, and it can differ much between functionals and between programs.", "The hull is built from a list of measured and predicted phases of these elements, in the same method. Most of those were relaxed by a learned potential and then loosely by DFT, which in a few left the potential's cell as it was.", "In our tests the cohesive energies of Th to Cm missed by up to 1 eV per atom.", "A label such as Li1 counts that element's sites, in the structure's order.", "The formation energy is relative to bcc Li, tetragonal Pa and O₂ molecules.", "Our list of phases has no other structure of this formula, so none was compared.", "Few compounds of Pa have been made, so a missing competing phase is likelier than usual.", "Protactinium has no stable isotope, so this crystal is radioactive.", "Where empty 5f levels set the gap, that in r²SCAN can be far narrower than a hybrid functional's, and we haven't tested it against measurement.", "With spin–orbit coupling a gap in r²SCAN is usually too narrow, so it needn't be nearer the real one than the gap without."], "values": {"formation_energy_eV_per_atom": -2.898, "energy_above_hull_meV_per_atom": 0, "cohesive_energy_eV_per_atom": 5.71, "band_gap_eV": 3.37, "gap_is_direct": false, "least_direct_gap_eV": 3.47, "density_g_per_cm3": 6.15, "volume_Å3_per_atom": 10.66, "magnetic_order": "none", "formation_energy_with_spin_orbit_eV_per_atom": -2.91, "band_gap_with_spin_orbit_eV": 3.05, "least_direct_gap_with_spin_orbit_eV": 3.28, "dimensions_of_bonding": 3, "is_polar": false, "nearest_neighbours_Å": {"Pa–O": 2.04, "Li–O": 2.1}, "neighbours": {"Li1": "6 O (2 at 2.15 and 4 at 2.25 Å) [LiO₆ octahedron]", "Li2": "6 O (2 at 2.10 and 4 at 2.26 Å) [LiO₆ octahedron]", "Pa": "6 O (2 at 2.04 and 4 at 2.25 Å) [PaO₆ octahedron, uneven bonds]", "O1": "4 Li (2 at 2.10 and 2 at 2.25 Å) and 2 Pa at 2.25 Å", "O2": "1 Pa at 2.04 Å and 5 Li (1 at 2.15 and 4 at 2.26 Å)"}, "shortest_distances_of_other_pairs_Å": {"Li–Li": 3.08, "Li–Pa": 3.08}, "lowest_mixture_of_other_formulas": [{"formula": "Li7PaO6", "space_group": "P1", "share_of_atoms": 0.583, "formation_energy_eV_per_atom": -2.511, "structure_is_by_analogy": true}, {"formula": "LiPaO3", "space_group": "Cmcm", "share_of_atoms": 0.417, "formation_energy_eV_per_atom": -3.414, "structure_is_from": "our own calculations"}], "energy_above_that_mixture_meV_per_atom": -10}, "structure": {"cell": {"a": 4.51, "c": 8.389}, "sites": [["Li", "2a", 0, 0, 0], ["Li", "4d", 0, 0.5, 0.25], ["Pa", "2b", 0, 0, 0.5], ["O", "4c", 0, 0.5, 0], ["O", "4e", 0, 0, 0.2564]], "relaxed_in": "r²SCAN", "before_relaxation": {"source": "a calculated one, made by putting other elements into a structure from the Materials Project or the Crystallography Open Database and relaxing it with the learned potential PET-OMat", "space_group": "I4/mmm", "cell": {"a": 4.539, "c": 8.442}, "sites": [["Li", "2a", 0, 0, 0], ["Li", "4d", 0, 0.5, 0.25], ["Pa", "2b", 0, 0, 0.5], ["O", "4c", 0, 0.5, 0], ["O", "4e", 0, 0, 0.2568]]}}, "notes_on_the_results": {"notes": ["Through its 6 O, Li1 shares edges with 8 Li and 4 Pa, and corners with 4 Li (Li–O–Li 180°) and 2 Pa. Through its 6 O, Li2 shares edges with 8 Li and 4 Pa, and corners with 6 Li (Li–O–Li 177 to 180°). Through its 6 O, Pa shares edges with 12 Li, and corners with 2 Li and 4 Pa (Pa–O–Pa 180°).", "The relaxed crystal is itself among the listed phases, one built by analogy with a form of Li₃UO₄.", "No moments survive from a start with parallel spins.", "The band gap is indirect, from the zone-boundary point k = (0, 0, 1) to the zone-boundary point k = (0.5, 0.5, 0.5). The least direct gap lies at the zone-boundary point k = (0, 0, 1). Here k is in the reciprocal axes of the conventional cell."]}, "run_times": {"relaxation_and_ground_state": ["The learned potential PET-MAD, first guess at the structure, which DFT may not use (8 atoms): 12 s on 4 vCPUs (Intel Xeon).", "r²SCAN single point, 3 runs (8 atoms): from 3 s (75 k-points) to 9 s (432 k-points) on 4 vCPUs, summing to 18 s.", "r²SCAN relaxation (8 atoms, 5×5×5 k-mesh, 6 steps): 9 s on 4 vCPUs (Intel Xeon 6975P-C).", "r²SCAN single point with band energies, 2 runs (8 atoms, 5×5×5 k-mesh): 3 s (bands at 13 k-points) and 6 s (bands at 71 k-points) on 4 vCPUs (AMD EPYC).", "r²SCAN+SOC single point with band energies (8 atoms, 75 k-points, bands at 11 k-points): 4 s on 4 vCPUs (AMD EPYC).", "r²SCAN+SOC single point with band energies (8 atoms, 75 k-points, with a search for the band edges over many further k-points): 9 s on 16 vCPUs (AMD EPYC).", "Together these used 5.9 vCPU-minutes."]}}